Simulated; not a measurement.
{"formula": "Sb2F7", "space_group": "P2_1/m", "property": "point defect", "of": {"defect": "Sb vacancy", "site_is_one_of": [["Sb", "2e", 0.0788, 0.25, 0.4776], ["Sb", "2e", 0.6478, 0.25, 0.0795], ["Sb", "4f", 0.3055, 0.5608, 0.2274]]}, "method": {"name": "r²SCAN+rVV10 supercell at one k-point, searched from several starting structures in PBEsol, corrected for its size, and set against HSE06's band edges", "program": "VASP 6.6.1, with our DFT code for the band edges and the permittivity, and pydefect 0.10.1 for the correction", "known_error": "This sort of defect wasn't checked systematically, but donors' levels deeper than 0.1 eV were 0.4 eV from measured ones on average, and anion vacancies' 0.6 eV; formation energies were 0.5 eV off for Schottky and Frenkel pairs, nearly all in halides, and a like calculation of neutral oxygen vacancies was 0.8 eV off."}, "notes": ["Charges from +3 to −3 were calculated, in a supercell of 108 atoms whose images lie 10.7 Å apart. There, at one mean-value k-point, away from Γ, VASP relaxed 25 defect structures with PBEsol, and then, with r²SCAN+rVV10, the best at each charge that the defect held. A relaxation stops, often at its first step in the second functional, once it is predicted to gain under 4 meV more in the first or 8 meV in the second, and that gain is counted. One that runs out of steps may have up to 50 meV left. The size correction (after Kumagai and Oba) uses a static permittivity of 5 to 45 by axis.", "Only the nearest neighbours are listed, so longer bonds may be left out.", "The remaining notes are on the crystal's structure and ground state.", "The gap of a halide in r²SCAN+rVV10 is typically 25 to 35% too narrow, by our tests."], "caution": "Some of these results are doubtful; see the notes after them.", "structure": {"cell": {"a": 4.664, "b": 10.726, "c": 10.687, "beta": 95.44}, "sites": [["Sb", "2e", 0.0788, 0.25, 0.4776], ["Sb", "2e", 0.6478, 0.25, 0.0795], ["Sb", "4f", 0.3055, 0.5608, 0.2274], ["F", "2e", 0.3424, 0.25, 0.624], ["F", "2e", 0.3667, 0.25, 0.935], ["F", "2e", 0.8087, 0.25, 0.3344], ["F", "2e", 0.8511, 0.25, 0.7868], ["F", "4f", 0.0905, 0.0091, 0.7829], ["F", "4f", 0.1367, 0.6246, 0.4476], ["F", "4f", 0.2434, 0.5803, 0.0414], ["F", "4f", 0.2955, 0.1241, 0.4062], ["F", "4f", 0.367, 0.129, 0.1512]], "relaxed_in": "r²SCAN+rVV10", "starting_structure": "a calculated one from the Materials Project"}, "values": {"stable_charges": null, "transition_levels": null, "formation_energy_with_fermi_level_at_valence_band_top_eV": null, "formation_energy_with_fermi_level_in_mid_gap_eV": null}, "ground_state": {"method": "r²SCAN+rVV10", "program": "our DFT code", "energy_above_hull_meV_per_atom": 0, "magnetic_order": "none"}, "notes_on_the_results": {"notes": ["The band edges are HSE06's, by our DFT code, 5.3 eV apart. Aligned by the mean electrostatic potential, HSE06's valence-band top lies 0.54 eV below r²SCAN+rVV10's, and its conduction-band bottom 0.46 eV above r²SCAN+rVV10's, whose gap is 4.35 eV with the supercell's settings. These values leave out spin–orbit coupling, which hardly changes the ground state's gap. Unless it is said below, a deep level stays put while those edges move, so its depth changes by that edge's shift.", "The defect's levels aren't settled, since at a charge of −3 a run didn't finish or didn't settle, and at a charge of +3 the whole cell rearranged. Started from the same rearrangement, the perfect supercell gains nothing that matters in PBEsol, so the rearrangement is the defect's own, and reaches too far for this cell.", "The study goes on without counting those runs of the defect, so none of the numbers below is settled. That leaves no calculated state at a charge of +3, though one there may be stable. It may lie far lower, so any formation energy below may be far too high, and any charge beyond those that were calculated is a guess. As the Fermi level rises through the gap, the defect's charge goes from +1 to 0, then −1, then −3. (+1/0) isn't settled: it comes out 1.81 eV above the valence-band top and 3.54 eV below the conduction-band bottom, but would move towards the trapped hole's level by as much as that one is too deep. The crossing (+1/−1) doesn't depend on that, and lies 1.97 eV above the valence-band top. (0/−1) lies 2.13 eV above the valence-band top and 3.22 eV below the conduction-band bottom: its hole traps itself on and around one Sb (one with 4 F neighbours). That comes from the closed shell's own orbital, counted from the band edge, which avoids the self-interaction that spreads such a carrier. This level moves with that edge, so HSE06's shift is no part of its depth. (−1/−3) lies 2.46 eV above the valence-band top and 2.88 eV below the conduction-band bottom. It takes more than one electron at once (negative U), and there the charge −2 lies 1.06 eV higher.", "At a charge of +1, one F atom nearby moves 2.8 Å away from the site, and then has 1 Sb at 1.86 Å, while 2 other F atoms move 1.7 to 2.5 Å, and 4 atoms have between them formed 2 F–Sb bonds of 1.86 to 2.52 Å. At a charge of −1, one F atom nearby moves 2.5 Å away from the site, and then has 1 Sb at 1.84 Å, while one other F atom moves 2.5 Å, and 6 atoms have between them formed 3 F–Sb bonds of 1.86 to 2.49 Å. At a charge of −3, one F atom nearby moves 1.2 Å away from the site, and then has 1 Sb at 1.99 Å, while 5 other F atoms move 0.6 to 0.8 Å. At a charge of 0 the defect has the trapped hole. 39% of its orbital is on one Sb, with 45% in all on three F nearby. The Sb's 4 bonds to F, of 1.96 to 2.30 Å, shorten by between 0.00 and 0.16 Å. A bond breaks between one F and one Sb, which part from 1.98 to 3.24 Å.", "Formation energy, not settled: 1.13 eV with the Fermi level in mid-gap (0.28 eV at the valence-band top and −6.90 eV at the conduction-band bottom), under the conditions of growth that favour the defect most, with a chemical potential, counted from the element at 0 K, of −3.10 eV for Sb, in equilibrium with solid Sb₁₁F₄₃ from the Materials Project. Under the conditions that favour it least, it costs 0.89 eV more. Where the energy is below zero, the defect would form until it had moved the Fermi level.", "At a charge of 0 the defect can capture an electron from the conduction-band bottom, which frees 3.22 eV. Its luminescence isn't settled, since its levels aren't, so these numbers are only for information. The atoms then move, by 13.3 amu^½ Å in mass-weighted distance, and give 1.85 eV to phonons, so the emission peaks at 1.37 eV. Of that relaxation, 0.50 eV is the correction for the cell's size, mostly for the ions' polarisation beyond it. The motion and its forces are only those within the cell. By the forces that set off that motion, the phonons' mean energy is 46 meV, and so the Huang–Rhys factor is 40. That makes the band 0.69 eV wide at half its height in the cold, and 0.81 eV at 300 K. The two states' parabolas cross 0.25 eV up, which is the classical barrier to capture without light. Any error in HSE06's gap passes into these energies.", "At a charge of +3 and −3 at least one starting structure didn't settle, or rearranged the whole cell, and is left out. It didn't settle on every site, so a lower one may have been missed.", "These further numbers aren't settled. A state at a charge of +3 isn't counted, since the whole cell rearranged. If it is counted, then by r²SCAN+rVV10's own states, at +3, +2, +1, 0, −1, −2 and −3, without the trapped one, (+3/+1) lies 1.51 eV above the valence-band top."]}, "run_times": {"this_property": ["Our DFT code, r²SCAN single point, 2 runs (36 atoms): 13 s (20 k-points) and 61 s (72 k-points) on 4 vCPUs.", "Our DFT code, r²SCAN single point with band energies (36 atoms, 20 k-points, bands at 75 k-points): 3 s on one H100 GPU.", "Our DFT code, r²SCAN single point with band energies, 2 runs (36 atoms): 31 s (20 k-points, bands at 10 k-points) and 81 s (48 k-points, bands at 4 k-points) on 4 vCPUs.", "Our DFT code, HSE06 single point (36 atoms, 12 k-points): 99 s on 16 vCPUs (AMD EPYC).", "Our DFT code, r²SCAN DFPT Γ-point phonons, permittivity and Born charges with their ground state (36 atoms, 20 k-points, further k-points of its own for the field's response): 93 s on 16 vCPUs (AMD EPYC).", "pydefect, finite-size charge corrections, 38 runs: 2 to 6 s each on 4 vCPUs (Intel Xeon), summing to 95 s.", "Its runs, timed or not, include those on the perfect crystal, and any on an element, but not those behind its hull of competing phases."]}}